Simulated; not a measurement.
{"formula": "Ca3Ga5Al6", "space_group": "Pmmn", "property": "Bader charges", "method": {"name": "r²SCAN, with Bader's analysis of the density", "program": "our DFT code", "known_error": "In our tests on over 100 crystals, our DFT code's and VASP's mean charges of an element differed by 0.01 e in the median, and by about 0.3 e at most, in perchlorates, where our DFT code's match a calculation with all the electrons."}, "notes": ["Sites are numbered by element in the order of the structure's list, and are given only where an element's atoms differ by 0.05 e or more.", "A Bader charge is not an oxidation state: in a salt it's usually smaller, and in an alloy it also counts how the atoms share the space.", "Our own script averages the atoms' charges, and gives any maximum of the density on a bond between two like atoms of a non-metal or metalloid to those atoms.", "Electrons between the atoms, as in an electride, count as an atom's unless the density has a maximum there."], "caution": "The crystal's structure or ground state is in some doubt; see the notes after the results.", "structure": {"origin_choice": 2, "cell": {"a": 4.126, "b": 12.468, "c": 11.112}, "sites": [["Ca", "2a", 0.25, 0.25, 0.2448], ["Ca", "4e", 0.25, 0.5928, 0.2479], ["Ga", "2a", 0.25, 0.25, 0.6419], ["Ga", "4e", 0.25, 0.1135, 0.982], ["Ga", "4e", 0.25, 0.5786, 0.6477], ["Al", "2b", 0.25, 0.75, 0.0096], ["Al", "2b", 0.25, 0.75, 0.5086], ["Al", "4e", 0.25, 0.0843, 0.4964], ["Al", "4e", 0.25, 0.5733, 0.8756]], "relaxed_in": "r²SCAN", "starting_structure": "a calculated one from the Alexandria database"}, "values": {"mean_charges_e": {"Ca": 1.36, "Ga": -1.76, "Al": 0.79}, "charges_of_unlike_sites_e": {"Ga1": -1.73, "Ga2": -1.35, "Ga3": -2.19, "Al1": 0.4, "Al2": 0.87, "Al3": 1.03, "Al4": 0.7}, "mean_basin_volumes_Å3": {"Ca": 14.7, "Ga": 30.2, "Al": 15.1}}, "ground_state": {"method": "r²SCAN", "program": "our DFT code", "energy_above_hull_meV_per_atom": 56, "magnetic_order": "none"}, "notes_on_the_results": {"notes": ["The remaining notes are on the crystal's structure and ground state.", "The crystal's relaxation moved far from the starting structure."]}, "run_times": {"this_property": ["Our DFT code, r²SCAN single point with Bader charges (28 atoms, 162 k-points): 48 s on 16 vCPUs (Intel Xeon)."]}}